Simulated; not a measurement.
{"molecule": "WSCl4", "what": "The cross section and rate for the ionisation of tetrachlorosulfidotungsten by electrons, with its polarisability, in the gas", "formula": "Cl4SW", "about": "Each species is calculated as one molecule in vacuum, in its lowest form found. Molecules are chosen to fill series, and some have never been made.", "series": ["The ions of WSClₙ, in the gas"], "method": {"structure": "The lowest form found of the neutral, a singlet, from starts that the learned potential OrbMol-v2 proposed. It was relaxed in ωB97X-D3(BJ), in PySCF.", "cross_section": "The binary-encounter-Bethe (BEB) model of Kim and Rudd (Phys. Rev. A 50, 3954), a formula with no fitted constant, on the binding and kinetic energies of Hartree–Fock orbitals from PySCF 2.15.1. Those are in def2-TZVP. The level with the largest share (95%) of the orbital that ωB97X-D3(BJ)'s ion lacks is moved to ωB97M-V's vertical ionisation energy, as is any that lies above that, and the others keep Hartree–Fock's energies, which are often too deep. The rates depend strongly on those levels, so they're rougher than the peak. It's the total over all the ions that a collision gives, but leaves out excitation followed by autoionisation. Orbitals of like energies are listed together. Atoms beyond Ne have that basis uncontracted, and SBKJC core potentials, after Huo and Kim (Chem. Phys. Lett. 319, 576). Ionisation from those cores is left out.", "on_G₀W₀'s_levels": "The same sum, on ωB97X-D3(BJ)'s orbitals in that basis, with their binding energies from PySCF's G₀W₀ (density-fitted, by analytic continuation), and with no level moved. Each estimates a band of the photoelectron spectrum, without spin–orbit coupling, though beyond about 20 eV a real band often breaks up into satellites. Levels that DFT puts deeper than 40 eV only keep DFT's energies, and are marked so. A level's make-up is Löwdin's, in the free atoms' orbitals.", "dipole_and_polarisability": "ωB97M-V without its VV10 term, in PySCF, with all electrons in x2c-TZVPPall and diffuse functions. The polarisability is the electronic part alone, from the dipole in small static fields."}, "checks_against_measurements": ["On 1 measured peak cross section of a transition metal's compound, BEB on Hartree–Fock's levels is off by 0.30 Å² (2.0%), but that is too few to judge. BEB on G₀W₀'s levels is off by 9.7%.", "The rates, and the cross sections away from the peak, aren't checked.", "On 23 measured first photoelectron bands of transition metals' compounds (mostly closed shells), G₀W₀ is off by a mean of 0.25 eV (2.6%) and at most 0.7 eV, which passes the limit of 5% that was set beforehand. Their deeper levels aren't checked.", "On 16 measured polarisabilities (of hydrides, halides, three metallocenes and OsO4), ωB97M-V is off by a mean of 0.31 Å³ (3.6%), which passes the limit of 6% that was set beforehand, as do its trends. It had no case like this one, so this counts as unchecked."], "doubts": ["Some of these results are doubtful; see the notes after them."], "vertical_ionisation_energy_eV": {"ωB97M-V": 10.83, "PBE0-D3(BJ)": 10.47, "r²SCAN-D4": 10.22, "B2GP-PLYP-D3(BJ)": 10.87, "CCSD(T)": 10.89}, "Hartree–Fock_orbitals_[binding_eV,kinetic_eV,electrons]": [[11.7, 23.7, 4, "moved to the ionisation energy"], [11.8, 26.8, 2], [12.7, 25.1, 6], [13.9, 23.3, 2], [14.2, 22.7, 4], [14.9, 26.1, 2], [15.4, 25.2, 4], [15.7, 21.1, 2], [16.3, 28.9, 2], [16.5, 24.5, 2], [26.4, 16.1, 2], [29.8, 16.1, 6], [30.7, 14.1, 2], [58.8, 50.1, 6], [99.3, 37.0, 2]], "BEB_cross_section_Å²": {"12 eV": 0.314, "15 eV": 2.12, "20 eV": 6.89, "30 eV": 13.1, "50 eV": 18.1, "70 eV": 19.0, "100 eV": 18.3, "200 eV": 14.3, "500 eV": 8.25, "1000 eV": 4.96}, "its_peak": {"eV": 71, "Å²": 19.0}, "BEB_rate_coefficient_for_Maxwellian_electrons_m³_per_s": {"kT = 2 eV": {"value": 3.1e-16, "with_the_methods'_highest_and_lowest_ionisation_energies": [3e-16, 3.9e-16]}, "kT = 3 eV": {"value": 3.1e-15, "with_the_methods'_highest_and_lowest_ionisation_energies": [3.1e-15, 3.5e-15]}, "kT = 5 eV": {"value": 2.3e-14, "with_the_methods'_highest_and_lowest_ionisation_energies": [2.3e-14, 2.5e-14]}, "kT = 10 eV": {"value": 1.3e-13, "with_the_methods'_highest_and_lowest_ionisation_energies": [1.3e-13, 1.3e-13]}}, "on_G₀W₀'s_levels": {"G₀W₀_levels_[binding_eV,kinetic_eV,electrons,make-up]": [[10.9, 27.1, 2, "100% Cl 3p"], [11.0, 24.2, 4, "54% Cl 3p, 41% S 3p"], [11.7, 25.3, 6, "98% Cl 3p"], [12.7, 23.3, 2, "64% Cl 3p, 31% S 3p"], [13.0, 23.1, 4, "79% Cl 3p"], [13.5, 26.6, 2, "36% S 3p, 29% Cl 3p"], [13.9, 25.9, 4, "50% Cl 3p, 36% W 5d"], [14.2, 22.2, 2, "71% Cl 3p, 28% W 5d"], [14.6, 29.6, 2, "62% Cl 3p, 31% W 5d"], [14.9, 24.7, 2, "74% Cl 3p"], [22.1, 15.8, 2, "82% S 3s"], [25.0, 16.2, 6, "93% Cl 3s"], [25.7, 14.1, 2, "79% Cl 3s"], [52.7, 50.1, 6, "98% W 5p", "DFT's"], [88.5, 37.4, 2, "97% W 5s", "DFT's"]], "BEB_cross_section_Å²": {"12 eV": 0.471, "15 eV": 3.36, "20 eV": 9.02, "30 eV": 16.1, "50 eV": 21.4, "70 eV": 22.1, "100 eV": 21.0, "200 eV": 16.2, "500 eV": 9.23, "1000 eV": 5.53}, "its_peak": {"eV": 68, "Å²": 22.1}, "BEB_rate_coefficient_for_Maxwellian_electrons_m³_per_s": {"kT = 2 eV": 4.5e-16, "kT = 3 eV": 4.3e-15, "kT = 5 eV": 3.1e-14, "kT = 10 eV": 1.6e-13}, "agreement": "Its first level, at 10.87 eV, is within 1% of ωB97M-V's vertical ionisation energy. Its peak is 16% above that on Hartree–Fock's levels, and its rate at kT = 3 eV is 40% above theirs."}, "in_ωB97M-V": {"dipole_moment_D": 1.3, "mean_polarisability_Å³": 18.3}, "atoms_in_ωB97X-D3(BJ)_Å": "W 0.000 0.000 0.000; S -1.572 -0.016 -1.336; Cl -0.699 -1.306 1.734; Cl -0.417 1.777 1.366; Cl 1.297 -1.770 -0.618; Cl 1.578 1.317 -0.985", "notes_on_the_results": {"doubts": ["In PBE0-D3(BJ) and r²SCAN-D4, WSCl4⁺ at the neutral's structure slid away from the electronic state that it started in."]}, "run_times": ["ωB97X-D3(BJ) relaxations of a neutral species, with its vibrations, and its single points in four functionals and with spin–orbit coupling, and its ions at that structure, its Hartree–Fock orbitals and its dipole in small fields, in PySCF (6 atoms): 1,363 s on 8 vCPUs (AMD EPYC).", "ωB97X-D3(BJ) single points of a neutral and its cation, with the neutral's Hartree–Fock orbitals and G0W0 levels, in PySCF (6 atoms): 203 s on 8 vCPUs (AMD EPYC)."]}